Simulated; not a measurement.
{"material": "amorphous La₅₉Hf₂₉Al₁₂ oxide", "family": "amorphous high-κ oxides", "design": {"base": "La", "second": "Hf", "second_percent": 29, "third": "Al", "third_percent": 12, "fourth": null, "fourth_percent": 0, "nitrogen": 0}, "nominal_atomic_percent": {"Al": 4.54, "Hf": 10.96, "La": 22.31, "O": 62.19}, "method": "One cell of this glass, which learned potentials quenched from the melt and DFT then relaxed. One cell's values scatter about the glass's. Springs kept the hot anions from pairing. So fast a quench leaves more disorder than a real glass has, and the composition may really crystallise or unmix. VASP then calculated the cells in r²SCAN+rVV10 at one k-point, without spin. A cell counts as relaxed if no force is over 0.15 eV/Å. A learned potential proposes how the ions follow a strain or a field, and directions in which it slides are pinned. That can leave one cell's modulus a fifth too high. The moduli are Voigt's averages, an upper bound. Neighbours are counted within 1.32 times the cation's usual distance to its three nearest anions, and their means are over the cations. The mean bond length averages each kind of bond's median. The formation energy is from the elements' crystals and molecules, whose runs had their own cutoff and k-meshes, with no correction. The electrons' responses are plain r²SCAN's. The spectrum is of independent electrons on a finer mesh, with the empty bands raised by HSE06's shift. Tauc's line is fitted where α is 30,000 to 200,000 per cm, and no gap is given where it ends well below the cells' lowest transitions. The index is at 633 nm, from ε∞ in a finite field, with that spectrum's dispersion.", "check_against_measurements": {"summary": "Against measurements on dense films and bulk glasses of oxides and oxynitrides, this method's mean error, and its root-mean-square error in a change, were: density 1% low and 5% (45 cases); Young's modulus 18% low and 21% (29 cases); index 1% high and 3% (34 cases); dielectric constant κ 3% low and 37% (76 cases); Tauc gap 13% low and 23% (31 cases, and 1 with no value). Over amorphous materials of all sorts, they were 1% high and 2% for 50 bond lengths, and 1% high and 13% for 53 coordination numbers. No formation energy or thermal conductivity was compared.", "properties": {"density": {"bar": "met", "least_change_taken_as_resolved": "12%"}, "Young's modulus": {"bar": "missed, with an error in a change of 21% (23% among films), against a bar of 11% and 64% for predicting no change", "least_change_taken_as_resolved": "26%"}, "refractive index": {"bar": "missed, with an error in a change of 4.1% among films, against a bar of 3.5% and 19% for predicting no change", "least_change_taken_as_resolved": "7%"}, "dielectric constant κ": {"bar": "missed, with an error in a change of 37% (45% among films), against a bar of 15% and 90% for predicting no change", "least_change_taken_as_resolved": "57%"}, "Tauc gap": {"bar": "missed, with an error in a change of 23%, against a bar of 9% and 39% for predicting no change", "least_change_taken_as_resolved": "26%"}, "mean bond length": {"bar": "missed, with an error in a change of 2.7% among films, against a bar of 2% and 22% for predicting no change", "least_change_taken_as_resolved": "4%"}, "mean coordination number": {"bar": "missed, with an error in a change of 13% (15% among films), against a bar of 10% and 69% for predicting no change", "least_change_taken_as_resolved": "17%"}}}, "known_limit": "In the comparison with measurements, five of nine films with much La or Zr had a calculated κ of 1.6 to 1.8 times the measured one, though two of LaLuO₃ had a third too little. So a rise in κ that comes from adding either may not be real.", "atoms_in_the_cell": {"Al": 5, "Hf": 11, "La": 23, "O": 64}, "density_g_per_cm3": 6.939, "youngs_modulus_gpa": 109.562, "mean_coordination": 6.385, "mean_bond_length_angstrom": 2.325, "formation_energy_ev_per_atom": -3.702, "bulk_modulus_gpa": 106.335, "shear_modulus_gpa": 41.242, "failures": [], "structure_from_the_learned_potential": {"cubic_cell_side_angstrom": 11.515, "positions_angstrom": {"Al": [[5.767, 10.081, 10.666], [5.295, 8.16, 6.872], [8.76, 2.544, 7.581], [9.869, 0.49, 9.269], [4.207, 1.173, 11.374]], "Hf": [[2.702, 9.445, 11.354], [8.418, 5.378, 6.056], [11.343, 9.071, 9.88], [5.181, 6.548, 10.274], [1.937, 0.551, 2.488], [11.322, 3.198, 3.903], [8.163, 8.232, 0.739], [1.162, 6.15, 11.336], [10.147, 5.808, 2.837], [1.067, 0.578, 10.935], [5.496, 5.298, 4.748]], "La": [[2.477, 7.425, 8.109], [2.805, 9.839, 4.98], [3.529, 11.259, 8.258], [10.79, 7.948, 6.291], [2.157, 6.123, 4.952], [4.298, 7.774, 2.227], [9.181, 5.803, 9.64], [3.192, 3.69, 10.211], [7.977, 8.939, 8.709], [7.88, 2.393, 3.949], [6.934, 4.742, 1.035], [5.509, 11.143, 2.704], [5.259, 3.299, 7.666], [0.408, 3.735, 7.947], [6.867, 0.014, 6.743], [2.758, 2.056, 5.605], [7.115, 1.716, 10.729], [10.632, 3.15, 0.107], [3.646, 3.748, 2.135], [10.794, 0.296, 5.805], [7.856, 8.827, 4.245], [0.39, 8.698, 2.335], [9.607, 0.14, 1.768]], "O": [[9.632, 9.899, 5.398], [10.254, 1.838, 8.212], [7.231, 6.516, 4.826], [1.826, 0.087, 6.451], [6.175, 4.057, 3.199], [11.269, 4.873, 10.257], [2.729, 3.287, 7.907], [1.495, 8.258, 6.125], [2.955, 11.422, 10.609], [5.47, 7.525, 8.533], [10.159, 1.477, 3.767], [5.399, 4.698, 9.618], [7.256, 2.216, 8.413], [6.67, 8.728, 2.022], [3.934, 9.291, 7.018], [4.11, 3.982, 5.419], [8.589, 1.649, 6.082], [10.398, 9.142, 8.173], [6.784, 9.062, 6.489], [1.992, 4.503, 0.612], [0.563, 7.238, 9.678], [10.207, 7.42, 4.014], [2.025, 9.328, 9.414], [10.073, 3.789, 2.244], [9.215, 4.249, 7.645], [1.001, 2.339, 10.122], [5.118, 2.742, 0.56], [4.58, 6.764, 5.995], [4.625, 8.748, 11.099], [2.229, 7.981, 3.528], [9.401, 9.333, 1.927], [4.951, 5.871, 0.743], [11.296, 6.497, 1.301], [8.454, 3.887, 10.924], [3.524, 0.607, 3.743], [2.148, 7.723, 0.721], [9.458, 1.049, 10.907], [4.859, 9.362, 3.92], [2.922, 10.347, 1.677], [7.419, 9.652, 10.982], [8.493, 6.393, 1.781], [8.84, 6.851, 7.401], [5.755, 10.564, 8.988], [0.328, 2.697, 5.776], [11.419, 11.216, 9.528], [8.562, 11.166, 8.488], [0.226, 1.051, 1.178], [7.769, 1.465, 1.735], [4.555, 1.769, 9.715], [9.644, 8.191, 10.655], [6.824, 4.187, 6.039], [0.485, 5.103, 3.686], [0.741, 10.828, 3.542], [5.453, 11.473, 0.213], [3.057, 6.13, 10.067], [9.522, 4.524, 4.633], [1.617, 2.469, 3.325], [4.788, 1.131, 6.721], [2.805, 1.617, 0.876], [7.214, 6.769, 10.829], [7.118, 11.507, 4.273], [4.032, 5.786, 3.389], [0.625, 9.969, 0.169], [0.913, 5.8, 7.001]]}}, "structure_relaxed_by_dft": {"cubic_cell_side_angstrom": 11.477, "positions_angstrom": {"Al": [[5.746, 10.042, 10.623], [5.284, 8.142, 6.841], [8.726, 2.534, 7.559], [9.847, 0.475, 9.228], [4.185, 1.159, 11.346]], "Hf": [[2.696, 9.408, 11.317], [8.383, 5.358, 6.046], [11.313, 9.047, 9.839], [5.169, 6.526, 10.249], [1.94, 0.555, 2.478], [11.269, 3.187, 3.908], [8.138, 8.212, 0.72], [1.167, 6.133, 11.305], [10.109, 5.79, 2.817], [1.071, 0.574, 10.914], [5.479, 5.286, 4.743]], "La": [[2.48, 7.383, 8.081], [2.801, 9.802, 4.956], [3.49, 11.23, 8.23], [10.771, 7.884, 6.275], [2.151, 6.087, 4.924], [4.29, 7.768, 2.219], [9.183, 5.787, 9.618], [3.16, 3.668, 10.197], [7.96, 8.902, 8.662], [7.857, 2.384, 3.916], [6.918, 4.727, 1.043], [5.514, 11.114, 2.678], [5.229, 3.286, 7.66], [0.392, 3.715, 7.934], [6.83, 0.017, 6.705], [2.737, 2.052, 5.58], [7.084, 1.695, 10.695], [10.592, 3.135, 0.124], [3.616, 3.729, 2.18], [10.747, 0.27, 5.827], [7.841, 8.799, 4.209], [0.375, 8.682, 2.34], [9.562, 0.129, 1.783]], "O": [[9.619, 9.856, 5.365], [10.221, 1.826, 8.177], [7.208, 6.494, 4.806], [1.801, 0.083, 6.428], [6.162, 4.038, 3.199], [11.256, 4.834, 10.215], [2.721, 3.286, 7.886], [1.502, 8.23, 6.106], [2.96, 11.363, 10.577], [5.443, 7.502, 8.503], [10.128, 1.464, 3.755], [5.388, 4.675, 9.601], [7.226, 2.196, 8.394], [6.64, 8.759, 1.987], [3.932, 9.277, 6.992], [4.056, 3.979, 5.37], [8.54, 1.654, 6.057], [10.381, 9.114, 8.123], [6.777, 9.032, 6.463], [1.981, 4.489, 0.646], [0.542, 7.2, 9.647], [10.194, 7.396, 3.997], [2.02, 9.279, 9.385], [9.976, 3.773, 2.252], [9.19, 4.232, 7.625], [0.99, 2.321, 10.07], [5.063, 2.708, 0.602], [4.554, 6.743, 5.983], [4.614, 8.705, 11.063], [2.216, 7.957, 3.516], [9.382, 9.301, 1.923], [4.953, 5.871, 0.748], [11.229, 6.476, 1.273], [8.439, 3.875, 10.891], [3.56, 0.673, 3.687], [2.135, 7.698, 0.735], [9.424, 1.029, 10.862], [4.873, 9.331, 3.934], [2.933, 10.318, 1.68], [7.403, 9.633, 10.923], [8.434, 6.402, 1.802], [8.801, 6.828, 7.389], [5.727, 10.543, 8.949], [0.326, 2.696, 5.766], [11.395, 11.175, 9.488], [8.56, 11.123, 8.401], [0.214, 1.049, 1.188], [7.721, 1.468, 1.711], [4.529, 1.765, 9.692], [9.617, 8.182, 10.62], [6.785, 4.176, 6.04], [0.496, 5.08, 3.639], [0.759, 10.795, 3.544], [5.439, 11.43, 0.212], [3.044, 6.112, 10.053], [9.512, 4.519, 4.64], [1.606, 2.464, 3.316], [4.754, 1.138, 6.696], [2.742, 1.596, 0.828], [7.211, 6.761, 10.776], [7.144, 11.451, 4.224], [4.036, 5.779, 3.373], [0.629, 9.943, 0.166], [0.905, 5.779, 6.979]]}}, "run_times": ["melt and quench on the learned potential PET-MAD-S 1.6, 6 runs (98 to 103 atoms): 5,040 to 12,288 s each on 4 vCPUs (Intel Xeon).", "r²SCAN+rVV10 relaxation in VASP, 6 runs (98 to 103 atoms): 616 to 4,228 s each on 16 vCPUs (AMD EPYC, Intel Xeon).", "r²SCAN response to a field in VASP, 4 runs (98 to 103 atoms): 1,435 to 3,027 s each on 16 vCPUs (AMD EPYC, Intel Xeon).", "r²SCAN+rVV10 force constants in VASP, 4 runs (98 to 103 atoms): 805 to 1,762 s each on 16 vCPUs (AMD EPYC).", "r²SCAN+rVV10 elastic constants in VASP, 6 runs (98 to 103 atoms): 1,482 to 2,753 s each on 16 vCPUs (AMD EPYC, Intel Xeon).", "HSE06 levels in VASP, 4 runs (98 to 103 atoms): 347 to 615 s each on 16 vCPUs (AMD EPYC, Intel Xeon).", "r²SCAN optical spectrum in VASP, 4 runs (98 to 103 atoms): 705 to 1,487 s each on 16 vCPUs (AMD EPYC, Intel Xeon)."]}